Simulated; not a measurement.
{"formula": "K3BSe3", "space_group": "C2/c", "property": "effective masses", "method": {"name": "r²SCAN+rVV10 without spin–orbit coupling or phonons, as the bare bands' conductivity masses, averaged over each edge's carriers at 300 K", "program": "The DFT code and BoltzTraP2 26.3.1", "known_error": "In our tests against HSE06 with spin–orbit coupling, r²SCAN's mean masses were 8% off for the electrons of 12 semiconductors and 13% off for the holes of nine, which were mostly too light."}, "notes": ["A carrier's mass is the harmonic mean over directions.", "The distance to the next band is the least at one k-point, among the states within 0.1 eV of the edge.", "Coordinates of k are in the reciprocal axes of the conventional cell.", "The remaining notes are on the crystal's structure and ground state.", "The gap in r²SCAN+rVV10 is typically 20 to 30% too narrow, by our tests."], "structure": {"cell": {"a": 13.111, "b": 7.369, "c": 9.595, "beta": 115.82}, "sites": [["K", "4c", 0.25, 0.25, 0], ["K", "8f", 0.0991, 0.21, 0.5014], ["B", "4e", 0, 0.5779, 0.25], ["Se", "4e", 0, 0.8491, 0.25], ["Se", "8f", 0.1273, 0.4454, 0.2381]], "relaxed_in": "r²SCAN+rVV10", "starting_structure": "a calculated one from the Open Quantum Materials Database"}, "values": {"electron_mass_mₑ": 1.9, "electron_masses_by_direction_mₑ": {"at 9° from the normal to the ab plane": 1.5, "along b": 1.8, "at 9° from a": 2.6}, "electron_density_of_states_mass_mₑ": 2.9, "effective_density_of_conduction_states_at_300_K_per_cm3": 1.3e+20, "conduction_bottom_at": "near k = (0.38, 0, 0.32)", "distance_to_the_next_conduction_band_eV": 0.01, "hole_mass_mₑ": 2.4, "hole_masses_by_direction_mₑ": {"along b": 1.6, "along a": 1.9, "normal to the ab plane": 8.7}, "hole_density_of_states_mass_mₑ": 4.2, "effective_density_of_valence_states_at_300_K_per_cm3": 2.2e+20, "valence_top_at": "near k = (0, 0.66, 0)", "distance_to_the_next_valence_band_eV": 0.0}, "ground_state": {"method": "r²SCAN+rVV10", "program": "dft", "energy_above_hull_meV_per_atom": 12, "magnetic_order": "none"}, "notes_on_the_results": {"notes": ["The remaining notes are on the crystal's structure and ground state.", "The crystal lies 12 meV per atom above another structure of this formula, one built by analogy with a form of K₃BS₃, in space group P2_1/c."]}, "run_times": {"this_property": ["r²SCAN+rVV10 single point with band energies, 6 runs (14 atoms, 3×3×3 k-mesh): from 6 s (bands at 46 k-points) to 27 s (bands at 320 k-points) on 16 vCPUs, summing to 86 s.", "r²SCAN+rVV10 single point with band energies (14 atoms, 3×3×3 k-mesh, bands at 2 k-points): 16 s on 4 vCPUs (Intel Xeon).", "BoltzTraP2, band interpolation and Boltzmann transport (14 atoms, 5 bands, 665 irreducible k-points): 22 s on 4 vCPUs (AMD EPYC).", "Together these used 25 vCPU-minutes."]}}